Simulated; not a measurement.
{"formula": "HfTiPd4Zn2", "space_group": "P4/mmm", "property": "optical response and colour of a metal", "method": {"name": "r²SCAN", "program": "dft", "known_error": "In our tests on 21 metals, its reflectance near 633 nm missed the measured one by 4 percentage points in the median, but by 19 to 28 in copper, TiN and AuAl₂, and in an earlier test by 38 in VN."}, "notes": ["The spectrum is that of independent particles, without local fields or spin–orbit coupling. The free electrons' damping isn't calculated, but taken as 0.1 eV. The transitions between bands are smeared by 0.1 eV, and their lifetimes, which would smooth peaks and dips, are left out.", "A reflectance is a flat surface's at normal incidence, and the colour is that of its mirror reflection in daylight. They and ε are means over polarisations. The film is free-standing and has that mean ε, and the sunlight is AM1.5G. The sphere is far smaller than the wavelength, and a value for a range is a mean over photon energy. The dip is the lowest clear local minimum from 390 to 750 nm, and its place is only rough.", "The lowest plasmon is taken as the first energy at which ε₁ rises through zero with an ε₂ under 2, or under 5 if that zero is sharp. The strongest peak of energy loss can lie far higher. Over 8 eV ε₁ often grazes zero, so the plasmon can be many eV wide, and another zero could have counted. Its energy hasn't been tested against measurement."], "caution": "The crystal's structure or ground state is in some doubt; see the notes after the results.", "values": {"unscreened_plasma_energy_of_free_electrons_eV": 4.8, "polarisation_of_plasmon_and_onset": "none, as they are those of the mean ε", "lowest_plasmon_eV": 12.93, "interband_onset_eV": null, "reflectance_percent": {"450 nm": 40, "550 nm": 43, "633 nm": 49, "650 nm": 50}, "permittivity_at_633_nm": {"ε1": -1.9, "ε2": 13}, "dip_in_reflectance": {"wavelength_nm": 400, "reflectance_percent": 39}, "interband_ε2": {"0.5 eV": 81, "0.75 eV": 57, "1 eV": 25, "1.25 eV": 13, "1.5 eV": 12, "2 eV": 12, "3 eV": 11, "5 eV": 11}, "plasmonic_quality_−ε1/ε2_at_633_nm": 0.15, "colour_CIELAB": {"L*": 72, "a*": 4, "b*": 4, "C*": 6}, "sunlight_absorbed_by_an_opaque_piece_percent": 42, "daylight_through_a_10_nm_film_percent": 37, "width_of_hyperbolic_range_eV": 0.0, "absorption_of_a_small_sphere_in_water_um2_per_um3": {"400 to 700 nm": 18, "700 to 1350 nm": 7.7}, "mean_interband_ε2_from_800_to_2500_nm": 34}, "structure": {"cell": {"a": 4.405, "c": 6.333}, "sites": [["Hf", "1a", 0, 0, 0], ["Ti", "1d", 0.5, 0.5, 0.5], ["Pd", "4i", 0, 0.5, 0.2592], ["Zn", "1b", 0, 0, 0.5], ["Zn", "1c", 0.5, 0.5, 0]], "relaxed_in": "r²SCAN", "starting_structure": "a calculated one from the Open Quantum Materials Database"}, "ground_state": {"method": "r²SCAN", "program": "dft", "energy_above_hull_meV_per_atom": 29, "magnetic_order": "none"}, "notes_on_the_results": {"notes": ["The free electrons' plasma energy is 4.80 eV (4.8 across c and 4.9 along c). The mean ε₁ first rises through zero at 2.13 eV, but with an ε₂ of 11 that is too damped to count as a plasmon. The lowest zero that is sharp, or has little loss, is the plasmon at 12.93 eV.", "Up to 8 eV, the mean ε₂ of the transitions between bands has a local peak of 17 at 3.6 eV. It is already over 1 at 0.3 eV, the lowest energy that is looked at, so no onset is given. A clear window, in which it stays under 1 just above the plasmon, is looked for only where the plasmon lies under 5 eV.", "At 633 nm, by axis, ε is −4.0 + 15i across c and 2.4 + 9.5i along c. Depending on the polarisation, it reflects 55% across c and 37% along c, a contrast of 18 points.", "The absorption of a small sphere of it in water has no strong, clear peak between 0.5 and 5 eV, but rises to 49 μm² per μm³ by 5 eV. The sphere's plasmon needs ε₁ near −3.5 and a small ε₂.", "From 1.84 eV to 2.30 eV, ε₁ is negative for one polarisation and positive for another, and that is the widest of several such stretches. But to count as hyperbolic it has to be larger in size than ε₂ in both, and no such range is 0.05 eV wide. Within that stretch it comes nearest at 2.04 eV, where ε is −3.9 + 13i across c and 4.1 + 9.6i along c.", "The remaining notes are on the crystal's structure and ground state.", "Started from a learned potential's guess instead, DFT relaxes the crystal into another form, with space group P4/mmm and 15.15 Å³ per atom, which is 25 meV per atom lower, and which the energy above the hull doesn't count."]}, "run_times": {"this_property": ["r²SCAN single point with independent-particle optics (8 atoms, 490 k-points, 245-point k-mesh for the optics, 137 bands, k·p interpolation between the k-points): 69 s on 4 vCPUs (AMD EPYC)."]}}